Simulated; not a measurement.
{"formula": "RbBr", "space_group": "Fm-3m", "property": "sound speeds, the Debye temperature, and rough estimates of the thermal conductivity", "method": {"name": "Christoffel's equation for sound, starting from the crystal as relaxed in PBEsol", "program": "dft", "run_in": "PBEsol", "by_quantity": ["Debye temperature, longitudinal speed of sound, transverse speed of sound: PBEsol, from the elastic constants"], "in_general": "The elastic constants, from strained cells in the ground state's own method, give the speeds and the Debye temperature. Cahill's model gives the conductivity of a glass, and Slack's formula a rough one for the crystal, with no scattering calculated and the anharmonicity guessed from Poisson's ratio. In our test on 51 measured crystals, with r²SCAN's elastic constants, Slack's was typically off by a factor of 2.6, either way. The ground state's own program gives the stresses. Our own scripts fit the elastic constants to them, and apply the published formulas."}, "structure": {"cell": {"a": 6.845}, "sites": [["Rb", "4a", 0, 0, 0], ["Br", "4b", 0.5, 0.5, 0.5]], "relaxed_in": "PBEsol", "starting_structure": "a measured one from the Crystallography Open Database"}, "values": {"longitudinal_sound_speed_of_a_polycrystal_in_km/s": 2.6, "shear_sound_speed_of_a_polycrystal_in_km/s": 1.42, "Debye_mean_of_the_sound_speeds_in_km/s": 1.52, "highest_sound_speed_in_any_direction_in_km/s": 3.12, "lowest_sound_speed_in_any_direction_in_km/s": 1.08, "acoustic_impedance_of_a_polycrystal_in_MRayl": 8.9, "Debye_temperature_from_the_elastic_constants_in_K": 132, "least_lattice_thermal_conductivity_at_300_K_by_Cahill's_model_in_W/(m_K)": 0.26, "lattice_thermal_conductivity_at_300_K_by_Slack's_formula_in_W/(m_K)": 1.5}, "notes_on_the_results": {"notes": ["Sound, from the elastic constants by the DFT code's PBEsol: in a polycrystal 2.60 km/s lengthwise and 1.42 in shear, from a bulk modulus of 13.9 GPa, a shear modulus of 6.9 GPa and a density of 3.43 g/cm³. Its acoustic impedance is 8.9 MRayl.", "The three waves' speeds in km/s are 3.12, 1.08 and 1.08 along a. Over all directions they range from 1.08 to 3.12.", "Debye temperature: 132 K, from a mean speed of 1.52 km/s, which is over the single crystal's directions and weights the slowest waves most.", "Cahill's model gives 0.26 W/(m K) at 300 K for the conductivity that its lattice would have as a glass, which is roughly the least that it could have.", "Slack's formula gives 1.5 W/(m K) at 300 K, for 2 atoms in the primitive cell and a Grüneisen parameter of 1.69, which is only guessed from Poisson's ratio, 0.29. No scattering of phonons was calculated."]}, "run_times": {"this_calculation": ["PBEsol relaxation in a fixed cell for the elastic constants, 2 runs (2 atoms, 6×6×6 k-mesh, 1 step): 1 s each on 4 vCPUs (Intel Xeon)."]}}